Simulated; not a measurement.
{"formula": "LaIrGe3", "space_group": "I4mm", "property": "plasma frequency and Fermi velocity", "method": {"name": "r²SCAN", "program": "The DFT code and BoltzTraP2 26.3.1", "known_error": "In our tests on 28 metals, its plasma frequencies missed the measured ones by 13% in the median and were mostly too high, most of all in the magnets Fe and FeSn, at 1.7 and 2.6 times the measured."}, "notes": ["BoltzTraP2 interpolated the bands from 180 irreducible k-points. The sums over the Fermi surface are at 300 K, without spin–orbit coupling. The plasma frequency is Drude's, unscreened. All electrons are taken to have one mean free path λ, which isn't calculated. Correlations that make electrons heavier are left out."], "values": {"plasma_frequency_eV": 3.77, "rms_fermi_velocity_1e5_m_per_s": 6.27, "resistivity_times_mean_free_path_1e-16_ohm_m2": 22.1, "lowest_plasma_frequency_eV": 3.56, "highest_plasma_frequency_eV": 4.16, "resistivity_times_mean_free_path_along_best_axis_1e-16_ohm_m2": 17.5, "resistivity_times_mean_free_path_along_worst_axis_1e-16_ohm_m2": 25.4}, "structure": {"cell": {"a": 4.451, "c": 10.093}, "sites": [["La", "2a", 0, 0, 0], ["Ir", "2a", 0, 0, 0.3397], ["Ge", "2a", 0, 0, 0.5782], ["Ge", "4b", 0, 0.5, 0.2366]], "relaxed_in": "r²SCAN", "starting_structure": "a calculated one from the Materials Project"}, "ground_state": {"method": "r²SCAN", "program": "dft", "energy_above_hull_meV_per_atom": 0, "magnetic_order": "none"}, "notes_on_the_results": {"notes": ["The plasma frequency is 3.56 eV in the ab plane and 4.16 along c, with a root mean square of 3.77.", "The resistivity times λ is 25.4 × 10⁻¹⁶ Ω m² in the ab plane and 17.5 along c, with a harmonic mean of 22.1."]}, "run_times": {"this_property": ["r²SCAN single point with band energies, 3 runs (5 atoms, 512 k-points): from 26 s (bands at 89 k-points) to 44 s (bands at 320 k-points) on 4 vCPUs (Intel Xeon), summing to 1.8 min.", "BoltzTraP2, band interpolation and Boltzmann transport, 2 runs (5 atoms, 3 bands): 6 s (89 irreducible k-points) and 6 s (180 irreducible k-points) on 4 vCPUs (AMD EPYC).", "Together these used 7.8 vCPU-minutes."]}}